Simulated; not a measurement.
{"property": "adsorption energy", "adsorbate": "MoF6", "adsorbate_name": "molybdenum hexafluoride", "adsorbate_formula": "F6Mo", "surface": "bare Ir(111)", "series": ["Adsorption of compounds of Mo on bare Ir(111), changing the ligands", "Adsorption of the compounds MF6 on bare Ir(111), changing the central atom M", "Adsorption of MoF6 on the close-packed faces of bare metals, changing the metal"], "definition": "The energy of the slab with one adsorbate, less those of the relaxed clean slab and the free adsorbate, so that a negative one means binding. It has no zero-point, thermal or spin–orbit term.", "method": "Plane-wave PAW DFT, with a dipole correction and Gaussian smearing of 0.2 eV, extrapolated to none. r²SCAN+rVV10 relaxed the slabs at a cutoff of 570 eV with a shifted 2×2 mesh, and their energies are single points with a shifted 3×3 mesh. rev-vdW-DF2 and vdW-DF2 each relaxed the lowest structure and its references again, with no search of its own (so a looser form may be lower in it) and with the slab scaled to its own lattice, at 510 eV (570 for vdW-DF2). The free adsorbate is in a box, at Γ with 0.01 eV of smearing. The DFT code's cutoffs are the middle of a smooth edge, and its single points have its search for lower electronic states. Its runs with the adsorbate are spin-polarised, with a free moment.", "slab": "The slab was cut from the bulk crystal, with 4 atomic layers. The lowest 2 are held at the bulk's places. Its cell has 64 Ir, and one adsorbate on one side, which is 0.98 per nm².", "search": "The learned potential PET-MAD with D3 and another learned potential proposed poses from 240 starts and 48 further moves. DFT took a few steps in 11 trials, and went on to relax 5. The search was for the whole molecule, and didn't look for its reactions, whose products may lie much lower. One of DFT's starts was a structure from a separate study on the same slab. Whichever whole structure was lowest was relaxed further, with a tolerance of 0.005 eV/Å. Starts were put in contact, so a barrier may lie between the gas and a structure here.", "known_errors": "Against 16 measured energies of NH₃ and small organic molecules on Cu, Ag, Au and Pt, r²SCAN+rVV10 failed our check. It missed them by 0.22 eV on average (31% of their mean), always binding too strongly, and changes between like cases by 0.22 eV (42%). The other methods' errors in the energies were 11% in rev-vdW-DF2, 34% in vdW-DF2 and 55% in RPBE (4 cases). None of those adsorbates had F or Mo. Against the RPA on its own structures, on Cu, Ru, Mo and TiN, r²SCAN+rVV10 bound molecules more strongly by 0.42 eV on average (44%, in 38 cases), and atoms and radicals by 0.45 eV (12%, in 17). rev-vdW-DF2 did so by 21% and 13%. In 70 random cases, two searches that were at least as thorough as this one differed by over 0.05 eV in five (by up to 1.2 eV, or about 50%), and in a sixth only one of them found a minimum with the molecule whole. So a lower structure is missed in a few per cent or more. In 25 cases, 1.3 to 2 times the area moved the energy by 0.02 eV on average (1%), and 0.19 at most. On ten metallic faces two more held layers moved CO's and O's energies by 0.06 eV on average (2%), and by 0.13 at most. ", "log10_of_the_desorption_rate_per_s": {"about": "Only an estimate, which takes the binding energy for the barrier. Its prefactor of 1e16 per second is assumed, and could be off by two or three powers of ten. Each 0.1 eV of error in the energy is about another, and r²SCAN+rVV10 mostly binds too strongly, so the true rate is probably higher, and may lie outside the range. A reaction may come first.", "150 °C": {"r²SCAN+rVV10": 2, "range_over_the_functionals": [2, 9]}, "300 °C": {"r²SCAN+rVV10": 6, "range_over_the_functionals": [6, 11]}}, "in_r²SCAN+rVV10": {"geometry": {"about": "A bond here is a distance within 0.4 Å of the sum of two covalent radii, or 0.3 Å with H.", "binding": "3 of its F are each bonded to 1 Ir of the surface.", "bonds_to_the_surface": {"adsorbate F (which had bonds to 1 Mo) to surface Ir": {"ang": [2.19, 2.22, 2.23], "bond_index_ICOBI": [0.17, 0.15, 0.15]}}, "height_of_its_lowest_F_over_the_outermost_Ir_ang": 2.22, "its_most_changed_bonds_free_and_adsorbed_ang": {"Mo–F": [[1.829, 1.979], [1.829, 1.959], [1.829, 1.956], [1.829, 1.852]]}, "largest_move_in_the_slab_but_for_H_ang": {"Ir": 0.04}, "shortest_distance_to_its_periodic_images_ang": 7.92}, "parts_of_the_energy_eV": {"straining_the_slab": 0.07, "straining_the_adsorbate": 0.88, "joining_the_two_in_those_shapes": -2.09}, "rVV10's_term_within_the_whole_eV": -0.44, "bader_charges_e": {"net_on_the_adsorbate's_atoms": -0.8, "at_its_closest_bonds_before_and_after": {"adsorbate F (which had bonds to 1 Mo)": [-0.54, -0.67], "surface Ir": [-0.07, 0.15]}}, "dipole_of_the_free_adsorbate_debye": 0.0, "work_function_clean_and_covered_eV": [5.63, 6.12], "d_band_centre_of_the_clean_site_from_the_fermi_level_eV": {"Ir": -2.32}, "moments_muB": {"free_adsorbate": 0.0, "clean_slab": 0.0, "slab_with_the_adsorbate": 1.0, "of_which_on_the_adsorbate_by_hirshfeld": 1.02}, "other_relaxed_structures": [{"binding": "Its Mo is bonded to 1 Ir of the surface; 3 of its F are each bonded to 1 Ir of the surface.", "closest_bonds": ["adsorbate Mo (which had bonds to 6 F) to surface Ir, 2.37 Å", "adsorbate F (which had bonds to 1 Mo) to surface Ir, 2.03 Å"], "spin": "Unlike the main structure, this one was calculated without spin, and wasn't tested for a magnetic state.", "energy_from_the_same_zero_eV": -0.99}], "structure": {"about": "In Å, from the slab's nearest atom, with z along the outward normal.", "cell_ang": [[10.844, 0.0, 0.0], [-5.422, 9.391, 0.0], [0.0, 0.0, 28.0]], "adsorbate": ["Mo 1.33 0.77 3.45", "F 1.42 2.29 2.22", "F 1.43 -0.86 4.26", "F 2.69 0.10 2.22", "F 0.01 0.01 2.19", "F 2.60 1.50 4.59", "F -0.03 1.68 4.27"], "nearest_atoms_of_the_slab": ["Ir 0.00 0.00 0.00", "Ir 2.76 0.00 0.00", "Ir 1.38 2.39 0.00", "Ir -2.70 0.01 -0.03", "Ir -1.34 -2.35 -0.03", "Ir 4.12 2.38 -0.04", "Ir -1.35 2.38 -0.04", "Ir 1.38 -2.36 -0.04", "Ir 5.46 0.01 -0.03", "Ir 2.74 4.72 -0.03", "Ir 0.02 4.73 -0.03", "Ir 4.10 -2.35 -0.03"]}}, "as_the_other_functionals_relaxed_it": {"rev-vdW-DF2": {"lattice_longer_by_percent": 0.6, "bond_from_its_F_to_Ir_ang": 2.36}, "vdW-DF2": {"lattice_longer_by_percent": 4.0, "binding": "1 of its F is bonded to 1 Ir of the surface.", "bond_from_its_F_to_Ir_ang": 2.33}}, "orbital_levels_from_the_vacuum_eV": {"about": "An empty level within 1.2 eV of the vacuum is left out.", "r²SCAN+rVV10": {"free_adsorbate": {"highest_filled": -11.13, "lowest_empty": -6.26}}}, "runs_below": "They are those on the slab with its adsorbate, and any that ran out of memory. The references' had like inputs, and are left out with their warnings. The first steps were stopped after six on purpose, which the DFT code can call a failure.", "run_times": ["relaxations with a learned potential, and not DFT (71 atoms): 20 s on one shared H100.", "search for poses with the learned potential PET-MAD-S 1.6.0 and D3 (71 atoms): 820 s on 16 vCPUs (AMD EPYC).", "r²SCAN+rVV10 first steps from several poses in the DFT code, 3 runs (71 atoms): 601 to 888 s each on 8 vCPUs (AMD EPYC, Intel Xeon).", "r²SCAN+rVV10 relaxation, 5 runs (71 atoms): 196 to 714 s each on 8 vCPUs (AMD EPYC, AMD EPYC 9755, Intel Xeon).", "r²SCAN+rVV10 single point (71 atoms): 2,287 s on 16 vCPUs (AMD EPYC 9755).", "r²SCAN+rVV10 single point (71 atoms): 661 s on 8 vCPUs (AMD EPYC 9755).", "rev-vdW-DF2 relaxation (71 atoms): 489 s on 8 vCPUs (AMD EPYC 9755).", "rev-vdW-DF2 single point (71 atoms): 489 s on 16 vCPUs (AMD EPYC 9755).", "vdW-DF2 relaxation (71 atoms): 787 s on 8 vCPUs (AMD EPYC 9755).", "vdW-DF2 single point (71 atoms): 1,331 s on 16 vCPUs (AMD EPYC 9755)."]}